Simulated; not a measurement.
{"formula": "NaBaP3O9", "space_group": "P2_12_12_1", "property": "relaxed structure and ground state", "method": {"name": "vdW-DF2", "program": "VASP 6.6.1", "in_general": "The crystal is relaxed with density functional theory in VASP, a plane-wave PAW code, using vdW-DF2, a nonlocal van der Waals functional, with spin. DFT starts from a learned potential's guess (PET-MAD or PET-OMat) where that lies near the starting structure, and from the starting structure too where the guess goes far. A few collinear magnetic orders are tried wherever a moment survives, and the relaxation keeps the starting symmetry unless such an order lowers it. All this is at 0 K, for perfectly ordered crystals, without zero-point energy, spin–orbit coupling or a Hubbard U. VASP gives the energies, forces and stresses, and our own optimiser moves the atoms and the cell, with the stress corrected for the finite cutoff."}, "values": {"volume_Å3_per_atom": 14.76, "density_g_per_cm3": 3.19, "formation_energy_eV_per_atom": -2.506, "band_gap_eV": 5.06, "least_direct_gap_eV": 5.06, "magnetic_order": "none"}, "structure": {"cell": {"a": 5.854, "b": 11.305, "c": 12.487}, "sites": [["Na", "4a", 0.1038, 0.0248, 0.3639], ["Ba", "4a", 0.1005, 0.392, 0.416], ["P", "4a", 0.0947, 0.2992, 0.6871], ["P", "4a", 0.1034, 0.6513, 0.6408], ["P", "4a", 0.1153, 0.9123, 0.6271], ["O", "4a", 0.01, 0.0618, 0.9301], ["O", "4a", 0.0225, 0.9992, 0.5464], ["O", "4a", 0.0865, 0.1799, 0.7613], ["O", "4a", 0.0854, 0.4027, 0.7787], ["O", "4a", 0.1066, 0.779, 0.5765], ["O", "4a", 0.1159, 0.8039, 0.8842], ["O", "4a", 0.1591, 0.0618, 0.18], ["O", "4a", 0.1684, 0.374, 0.1918], ["O", "4a", 0.1787, 0.6938, 0.1298]], "relaxed_in": "vdW-DF2", "starting_structure": "a measured one from the Crystallography Open Database", "before_relaxation": {"space_group": "P2_12_12_1", "cell": {"a": 5.785, "b": 11.055, "c": 12.278}, "sites": [["Na", "4a", 0.1016, 0.0236, 0.3643], ["Ba", "4a", 0.0985, 0.392, 0.4193], ["P", "4a", 0.0905, 0.2992, 0.6863], ["P", "4a", 0.1043, 0.6526, 0.6424], ["P", "4a", 0.1152, 0.9134, 0.629], ["O", "4a", 0.0069, 0.0623, 0.9303], ["O", "4a", 0.0216, 0.9992, 0.5478], ["O", "4a", 0.0799, 0.1804, 0.7622], ["O", "4a", 0.085, 0.4043, 0.7769], ["O", "4a", 0.1114, 0.7794, 0.5791], ["O", "4a", 0.1168, 0.8027, 0.8846], ["O", "4a", 0.1548, 0.0595, 0.1807], ["O", "4a", 0.1622, 0.3703, 0.1937], ["O", "4a", 0.18, 0.6929, 0.1306]]}}, "measured": ["Measured at an unlisted temperature: a = 5.785 Å, b = 11.055 Å and c = 12.278 Å (Martin and Mitschler, Acta Crystallographica B 28, 2348, 1972; COD 2107409). The relaxed volume is 5.2% larger. In the measured cell, the relaxed fractional coordinates put every atom within 0.06 Å of its measured place."], "notes_on_the_results": {"notes": ["Relaxed NaBaP₃O₉: space group P2_12_12_1, 56 atoms in the primitive cell, 14.76 Å³ per atom, 3.19 g/cm³", "Neighbours: Na has 6 O at 2.35 to 2.60 Å [NaO₆ octahedron, uneven bonds, angles 72 to 113°; 1 more O at 3.21 Å]. Ba has 8 O at 2.73 to 3.12 Å [1 more O at 3.42 Å]. P1, P2 and P3 have 4 O at 1.50 to 1.68 Å. O1, O2, O7 and O8 have 1 P at 1.50 to 1.51 Å, 1 Na at 2.35 to 2.60 Å and 1 Ba at 2.73 to 2.84 Å. O3, O4 and O5 have 2 P at 1.63 to 1.68 Å (124 to 128° apart). O6 and O9 have 1 P at 1.51 to 1.52 Å, 1 Na at 2.53 to 2.55 Å and 2 Ba at 2.80 to 3.12 Å. The shortest Na–Ba distance is 3.99 Å.", "Formation energy: −2.506 eV per atom, from bcc Na (space group Im-3m), bcc Ba (space group Im-3m), black P (space group Cmce; measured enthalpies usually start from red P or else from white P, which lies higher) and O₂ molecules.", "Magnetism: no moments survive from a start with parallel spins.", "Band gap (vdW-DF2): 5.06 eV, direct, at Γ. The valence bands are as high at the zone-boundary point k = (0.5, 0, 0.5), to within 0.01 eV. Here k is in the reciprocal axes of the conventional cell."]}, "run_times": {"this_calculation": ["The learned potential PET-MAD, first guess at the structure, which DFT may not use (56 atoms): 19 s on 4 vCPUs (AMD EPYC).", "VASP, vdW-DF2 single point, 2 runs (56 atoms): 7.2 min (12 k-points, spin-polarised, light settings) and 12 min (45 k-points) on 32 vCPUs (AMD EPYC).", "The learned potential PET-OMat, finite-difference Hessian to precondition DFT's relaxation (56 atoms): 18 s on 4 vCPUs (AMD EPYC).", "VASP, vdW-DF2 relaxation (56 atoms, 12 k-points, 5 steps): 28 min on 32 vCPUs (Intel Xeon).", "VASP, vdW-DF2 single point with band energies (56 atoms, 12 k-points, bands at 68 k-points): 23 min on 32 vCPUs (Intel Xeon).", "Together these used 37 vCPU-hours."]}}